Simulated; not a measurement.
{"formula": "K2RhCl6", "space_group": "Fm-3m", "property": "magnetic ground state among collinear orders", "method": {"name": "r²SCAN+rVV10", "program": "dft", "known_error": "On oxides and halides that come out as metals without a U in our tests, it told rightly whether a magnet has a net moment or is an antiferromagnet in 25 of 44, and gave moments to 32 of 38 that have no magnetic order. Its competing phases and elements may have used any of our builds. Put on one zero, their energies agreed within 0.13 meV per atom in nine of ten, but about one magnetic run in fifty ended in another state."}, "notes": ["The moments are spins alone, and a site's is that within a sphere whose radius is about 0.4 of its atom's shortest bond. That holds only a third to three quarters of a 4d or 5d ion's spin.", "Without a U, r²SCAN+rVV10 can turn an insulating oxide or halide with moments into a metal.", "r²SCAN+rVV10 can give a metal moments that are too large, or that the real one lacks, and can choose the wrong order."], "caution": "Some of these results are doubtful; see the notes after them.", "values": {"magnetic_order": "ferromagnetic", "kind_of_order_is_decided_in_this_method": true, "net_moment_μB_per_formula_unit": 1.0, "magnetisation_T": 0.053, "site_moments_μB": {"Rh": 0.54, "Cl": 0.05}, "spin_polarisation_at_fermi_level_percent": -100, "whole_band_gap_of_the_insulating_spin_eV": 1.95, "list_of_orders": [{"order": "parallel spins", "energy_meV_per_magnetic_atom": 0}, {"order": "spins opposed in 1/4 of the Rh–Rh pairs at 6.77 Å", "energy_meV_per_magnetic_atom": 16.0}, {"order": "spins opposed in half of the Rh–Rh pairs at 6.77 Å", "energy_meV_per_magnetic_atom": 27}, {"order": "spins opposed in 2/3 of the Rh–Rh pairs at 6.77 Å (0.4 μB on Rh)", "energy_meV_per_magnetic_atom": 47}]}, "structure": {"cell": {"a": 9.574}, "sites": [["K", "8c", 0.25, 0.25, 0.25], ["Rh", "4a", 0, 0, 0], ["Cl", "24e", 0.2421, 0, 0]], "relaxed_in": "r²SCAN+rVV10", "starting_structure": "a calculated one, made by putting other elements into a structure from the Materials Project or the Crystallography Open Database and relaxing it with the learned potential PET-OMat"}, "ground_state": {"method": "r²SCAN+rVV10", "program": "dft", "energy_above_hull_meV_per_atom": 0}, "notes_on_the_results": {"notes": ["By their coarse meshes of k-points, the list's energies can be several meV off.", "The polarisation is averaged over about 0.1 eV, and is negative since it favours the minority spin.", "This is the lowest state found from nine collinear starts. The list's distances and energies, per Rh, are from rougher runs with fewer k-points, on the structure relaxed from parallel spins. With the full k-points, and relaxed only where that promised a gain, the best other state of short period (spins opposed in half of the pairs at 6.77 Å) lies 28 meV per Rh higher. An order that turns over less often, as with two layers up and two down, or unevenly, as with one spin in four, lies closer to parallel spins, at +15.3 meV per Rh with the full k-points, but isn't counted as the best other state. The list leaves out the state without moments, which lies at +48.", "The Rh ions lie on a symmetry axis and, by a rough count from the net moment, may have their d level partly filled. Uniform strains that split it led to no clearly lower state, but no run started from a Jahn–Teller distortion that alternates from ion to ion. So r²SCAN+rVV10 could have missed a gap that needs such a distortion, or an order of the orbitals or charges.", "It is a half-metal, with its gap in the majority spin.", "The ground state leaves out spin–orbit coupling, which is strong on Rh, and can change or remove the moments, and with them the order and any gap."]}}